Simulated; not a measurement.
{"formula": "C14H18F4I2N2S2", "space_group": "P-1", "property": "effective masses", "method": {"name": "r²SCAN+rVV10 without spin–orbit coupling or phonons, as the bare bands' conductivity masses, averaged over each edge's carriers at 300 K", "program": "The DFT code and BoltzTraP2 26.3.1"}, "notes": ["A carrier's mass is the harmonic mean over directions.", "The distance to the next band is the least at one k-point, among the states within 0.1 eV of the edge.", "A density-of-states mass gives the effective density of states at 300 K, and can lie under the conductivity mass where a band isn't parabolic.", "Values are capped at 50 mₑ. A heavier mass is only rough, and the interpolation's noise can make it far too light.", "Coordinates of k are in the reciprocal axes of the conventional cell.", "The remaining notes are on the crystal's structure and ground state.", "In a crystal of molecules, the gap in r²SCAN+rVV10 was typically 35 to 45% narrower than by G₀W₀ in our tests."], "caution": "Some of these results are doubtful; see the notes after them.", "structure": {"cell": {"a": 5.131, "b": 6.005, "c": 15.119, "alpha": 100.48, "beta": 95.95, "gamma": 99.8}, "sites": [["C", "2i", 0.0199, 0.0087, 0.3495], ["C", "2i", 0.249, 0.9768, 0.2957], ["C", "2i", 0.2605, 0.4613, 0.3922], ["C", "2i", 0.314, 0.578, 0.943], ["C", "2i", 0.4067, 0.6966, 0.0311], ["C", "2i", 0.4118, 0.3803, 0.9131], ["C", "2i", 0.4647, 0.3856, 0.3334], ["H", "2i", 0.0534, 0.1469, 0.626], ["H", "2i", 0.0979, 0.5078, 0.3511], ["H", "2i", 0.1445, 0.9522, 0.6933], ["H", "2i", 0.1811, 0.8341, 0.2374], ["H", "2i", 0.3525, 0.6108, 0.4454], ["H", "2i", 0.3681, 0.6513, 0.6233], ["H", "2i", 0.4107, 0.933, 0.3392], ["H", "2i", 0.4771, 0.1517, 0.2182], ["H", "2i", 0.4569, 0.4739, 0.6994], ["N", "2i", 0.3429, 0.1848, 0.2614], ["S", "2i", 0.1196, 0.238, 0.4494], ["I", "2i", 0.037, 0.6939, 0.8563], ["F", "2i", 0.3171, 0.887, 0.0653], ["F", "2i", 0.3383, 0.2614, 0.8273]], "relaxed_in": "r²SCAN+rVV10", "starting_structure": "a measured one from the Crystallography Open Database"}, "values": {"electron_mass_mₑ": 2.5, "electron_masses_by_direction_mₑ": {"along [1−10]": 1.1, "at 9° from [110]": 3.7, "normal to the ab plane": "over 50"}, "electron_density_of_states_mass_mₑ": 3.1, "effective_density_of_conduction_states_at_300_K_per_cm3": 1.4e+20, "conduction_bottom_at": "Γ", "distance_to_the_next_conduction_band_eV": 0.11, "hole_mass_mₑ": 14, "hole_masses_by_direction_mₑ": {"at 4° from b": 7.2, "at 7° from the normal to the bc plane": 16, "at 2° from the normal to the ab plane": "over 50"}, "hole_density_of_states_mass_mₑ": 11, "effective_density_of_valence_states_at_300_K_per_cm3": 9.7e+20, "valence_top_at": "near k = (0.13, 0.43, −0.49)", "distance_to_the_next_valence_band_eV": 0.05}, "ground_state": {"method": "r²SCAN+rVV10", "program": "dft", "energy_above_hull_meV_per_atom": 273, "magnetic_order": "none"}, "notes_on_the_results": {"notes": ["Electrons, whose edge lies at Γ: 1.11 mₑ along [1−10], 3.68 at 9° from [110] and 210 normal to the ab plane, with a harmonic mean of 2.55. Their density-of-states mass, with all bands and valleys, is 3.08 mₑ. At the edge's own wavevector, the next band lies 0.39 eV higher. Among the states within 0.1 eV of the edge, that vertical distance falls to about 0.11 eV.", "Holes, whose edge lies at a point near k = (0.13, 0.43, −0.49): 7.18 mₑ at 4° from b, 16.4 at 7° from the normal to the bc plane and 91 at 2° from the normal to the ab plane, with a harmonic mean of 14.2. Their density-of-states mass, with all bands and valleys, is 11.5 mₑ. At the edge's own wavevector, the next band lies 0.27 eV lower. Among the states within 0.1 eV of the edge, that vertical distance falls to about 0.05 eV.", "HSE06 puts the conduction bottom at zone-boundary point k = (0, 0, 0.5), so the electrons' masses may differ from these.", "The remaining notes are on the crystal's structure and ground state.", "Its volume ends 5% smaller than in the measured structure from which it began. The calculation leaves out thermal and zero-point expansion."], "on_the_method": {"known_error": "We have no test on crystals of molecules or on bands as narrow as its holes', whose masses depend strongly on the functional, and whose real carriers often hop as small polarons."}}, "run_times": {"this_property": ["r²SCAN+rVV10 single point with band energies, 6 runs (42 atoms, 24 k-points): from 11 s (bands at 2 k-points) to 1.8 min (bands at 320 k-points) on 16 vCPUs (Intel Xeon), summing to 5.2 min.", "BoltzTraP2, band interpolation and Boltzmann transport (42 atoms, 4 bands, 512 irreducible k-points): 5 s on 4 vCPUs (Intel Xeon).", "Together these used 84 vCPU-minutes."]}}